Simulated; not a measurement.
{"formula": "TiFeSi", "space_group": "Amm2", "property": "magnetic ground state among collinear orders", "method": {"name": "r²SCAN", "program": "dft", "known_error": "On metals of V to Ni other than oxides and halides in our tests, it told rightly whether a magnet has a net moment or is an antiferromagnet in 82 of 96, made strong magnets' net moments 14% too large on average, and gave moments to 13 of 22 that have no magnetic order. Its competing phases and elements may have used one too. Put on one zero, their energies agreed within 0.13 meV per atom in nine of ten, but about one magnetic run in fifty ended in another state."}, "notes": ["The moments are spins alone, and a site's is that within a sphere whose radius is about 0.4 of its atom's shortest bond.", "A label such as Ti1 counts that element's sites, in the structure's order.", "r²SCAN can give a metal moments that are too large, or that the real one lacks, and can choose the wrong order."], "caution": "Some of these results are doubtful; see the notes after them.", "values": {"magnetic_order": "antiferromagnetic", "kind_of_order_is_decided_in_this_method": true, "net_moment_μB_per_formula_unit": 0.0, "site_moments_μB": {"Ti1": [0.06, -0.06], "Fe1": [1.84, -1.84], "Fe2": [2.0, -2.0]}, "list_of_orders": [{"order": "the ground state's order (spins opposed in all of the Fe1–Fe2 pairs at 2.83 Å, none of the Fe1–Fe1 pairs at 3.32 Å and all of the Fe2–Fe2 pairs at 4.21 Å)", "energy_meV_per_magnetic_atom": -2.3}, {"order": "spins opposed in all of the Fe1–Fe2 pairs at 2.83 Å, none of the Fe1–Fe1 pairs at 3.32 Å and none of the Fe2–Fe2 pairs at 4.21 Å", "energy_meV_per_magnetic_atom": 0}, {"order": "spins opposed in half of the Fe1–Fe2 pairs at 2.83 Å, none of the Fe1–Fe1 pairs at 3.32 Å and all of the Fe2–Fe2 pairs at 4.21 Å", "energy_meV_per_magnetic_atom": 3.3}]}, "structure": {"cell": {"a": 3.334, "b": 11.167, "c": 6.374}, "sites": [["Ti", "2a", 0, 0, 0], ["Ti", "4d", 0, 0.2038, 0.3875], ["Fe", "2b", 0.5, 0, 0.3347], ["Fe", "4e", 0.5, 0.1276, 0.7146], ["Si", "2a", 0, 0, 0.5903], ["Si", "4e", 0.5, 0.1663, 0.0894]], "relaxed_in": "r²SCAN", "starting_structure": "a measured one from the Crystallography Open Database"}, "ground_state": {"method": "r²SCAN", "program": "dft", "energy_above_hull_meV_per_atom": 0}, "notes_on_the_results": {"notes": ["By their coarse meshes of k-points, the list's energies can be several meV off.", "The crystal's structure is within 0.1 Å of space group P-62m.", "The crystal's relaxation began in space group Ima2 with 18 atoms in the primitive cell, and ended within 0.03 Å of the higher symmetry of space group Amm2.", "Learned potentials relaxed some other structures of this formula and put them higher, and DFT didn't calculate them, so one may still be lower.", "Spins are opposed in all of the Fe1–Fe2 pairs at 2.81 Å and in none of the Fe2–Fe2 pairs at 2.85 Å. The spins form alternating (101) layers, 1.5 Å apart.", "This is the lowest state found from 25 collinear starts. The list's distances and energies, per Fe, are from rougher runs with fewer k-points, on the structure relaxed from parallel spins. With the two compared states relaxed and with the full k-points, this state lies 5.4 meV per Fe below the state that parallel spins led to. Some spins of a parallel start turned over by themselves, so there is no relaxed parallel state to compare with. The list leaves out further states, from +24 up.", "By our own fit to the orders' energies, the couplings compete. So a non-collinear order, which this search leaves out, may be lower."]}}